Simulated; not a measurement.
{"property": "adsorption energy", "adsorbate": "O3", "adsorbate_name": "ozone", "adsorbate_formula": "O3", "surface": "bare Ta(110)", "series": ["Adsorption of oxidants on bare Ta(110), changing the oxidant", "Adsorption of O3 on the close-packed faces of bare metals, changing the metal"], "definition": "The energy of the slab with one adsorbate, less those of the relaxed clean slab and the free adsorbate, so that a negative one means binding. It has no zero-point, thermal or spin–orbit term.", "method": "Plane-wave PAW DFT, with a dipole correction and Gaussian smearing of 0.2 eV, extrapolated to none. r²SCAN+rVV10 relaxed the slabs at a cutoff of 570 eV with a shifted 3×3 mesh. rev-vdW-DF2 and vdW-DF2 each relaxed the lowest structure and its references again, with no search of its own (so a looser form may be lower in it) and with the slab scaled to its own lattice, at 510 eV (570 for vdW-DF2). The free adsorbate is in a box, at Γ with 0.01 eV of smearing. The DFT code's cutoffs are the middle of a smooth edge, and its single points have its search for lower electronic states. The slab's runs have no spin.", "slab": "The slab was cut from the bulk crystal, with 4 atomic layers. The lowest 2 are held at the bulk's places. Its cell has 64 Ta, and one adsorbate on one side, which is 0.81 per nm².", "search": "The learned potential PET-MAD with D3 and another learned potential proposed poses from 208 starts and 24 further moves. DFT took a few steps in 5 trials, and went on to relax 2. The search was for the whole molecule, and didn't look for its reactions, whose products may lie much lower. Starts were put in contact, so a barrier may lie between the gas and a structure here.", "known_errors": "Against 21 measured energies of atoms, CH₃, CO and NO on late transition metals, most at a higher coverage than ours, r²SCAN+rVV10 failed our check. It missed them by 0.55 eV on average (23% of their mean), always binding too strongly, and changes between like cases by 0.14 eV (38%). The other methods' errors in the energies were 20% in rev-vdW-DF2, 8% in vdW-DF2 and 8% in RPBE. For CO and NO alone r²SCAN+rVV10's error was 51%, and it put CO on another site on 4 of 5 metals where it is measured on top. Against the RPA on its own structures, on Cu, Ru, Mo and TiN, r²SCAN+rVV10 bound molecules more strongly by 0.42 eV on average (44%, in 38 cases), and atoms and radicals by 0.45 eV (12%, in 17). rev-vdW-DF2 did so by 21% and 13%. In 70 random cases, two searches that were at least as thorough as this one differed by over 0.05 eV in five (by up to 1.2 eV, or about 50%), and in a sixth only one of them found a minimum with the molecule whole. So a lower structure is missed in a few per cent or more. In 25 cases, 1.3 to 2 times the area moved the energy by 0.02 eV on average (1%), and 0.19 at most. On ten metallic faces two more held layers moved CO's and O's energies by 0.06 eV on average (2%), and by 0.13 at most.", "outcome": "No start stayed whole when DFT relaxed it, even one that began with no bond to the surface, so there is no value for the whole adsorbate. The rest is for the lowest product of those starts or of the same at other sites, which needn't be the lowest that there is.", "energy_of_that_product_eV": {"r²SCAN+rVV10": -18.03, "rev-vdW-DF2": -16.51, "vdW-DF2": -16.59}, "agreement": "The 3 functionals agree on the sign. They span 1.52 eV, or 8% of r²SCAN+rVV10's value.", "in_r²SCAN+rVV10": {"geometry": {"about": "A bond here is a distance within 0.4 Å of the sum of two covalent radii, or 0.3 Å with H.", "binding": "It is split into 3 × O (bonded to the surface's Ta). Within the adsorbate 2 O–O bonds opened.", "bonds_to_the_surface": {"adsorbate O (which had bonds to 1 O) to surface Ta": {"ang": [2.01, 2.01, 2.04, 2.05, 2.06, 2.09], "bond_index_ICOBI": [0.67, 0.67, 0.6, 0.56, 0.55, 0.48]}, "adsorbate O (which had bonds to 2 O) to surface Ta": {"ang": [2.02, 2.04, 2.07], "bond_index_ICOBI": [0.65, 0.59, 0.52]}}, "height_of_its_lowest_O_over_the_outermost_Ta_ang": 1.1, "largest_move_in_the_slab_but_for_H_ang": {"Ta": 0.31}, "shortest_distance_to_its_periodic_images_ang": 5.61}, "rVV10's_term_within_the_whole_eV": -0.25, "bader_charges_e": {"net_on_the_adsorbate's_atoms": -3.77, "at_its_closest_bonds_before_and_after": {"adsorbate O (which had bonds to 2 O)": [0.23, -1.25], "adsorbate O (which had bonds to 1 O)": [-0.12, -1.26], "surface Ta": [-0.13, 0.4]}}, "dipole_of_the_free_adsorbate_debye": 0.65, "work_function_clean_and_covered_eV": [4.98, 4.8], "d_band_centre_of_the_clean_site_from_the_fermi_level_eV": {"Ta": 1.24}, "structure": {"about": "In Å, from the slab's nearest atom, with z along the outward normal.", "cell_ang": [[11.41, 0.0, 0.0], [-3.803, 10.757, 0.0], [0.0, 0.0, 24.0]], "adsorbate": ["O 1.51 0.75 1.08", "O 0.52 3.47 1.06", "O -0.50 6.19 1.08"], "nearest_atoms_of_the_slab": ["Ta 0.00 0.00 0.00", "Ta -2.00 5.41 -0.01", "Ta -1.00 2.72 -0.04", "Ta -0.03 7.87 0.02", "Ta 1.01 5.17 0.05", "Ta 2.01 2.45 0.05", "Ta 2.99 -0.22 0.04", "Ta -3.01 8.07 -0.15", "Ta -0.06 4.01 -2.31", "Ta -1.02 6.69 -2.32", "Ta 0.89 1.32 -2.31"]}}, "as_the_other_functionals_relaxed_it": {"rev-vdW-DF2": {"lattice_longer_by_percent": 0.2, "bond_from_its_O_to_Ta_ang": 2.02}, "vdW-DF2": {"lattice_longer_by_percent": 2.7, "bond_from_its_O_to_Ta_ang": 2.06}}, "orbital_levels_from_the_vacuum_eV": {"about": "An empty level within 1.2 eV of the vacuum is left out.", "r²SCAN+rVV10": {"free_adsorbate": {"highest_filled": -8.2, "lowest_empty": -6.0}}}, "runs_below": "They are those on the slab with its adsorbate, and any that ran out of memory. The references' had like inputs, and are left out with their warnings. The first steps were stopped after six on purpose, which the DFT code can call a failure.", "run_times": ["relaxations with a learned potential, and not DFT (67 atoms): 20 s on one shared H100.", "search for poses with the learned potential PET-MAD-S 1.6.0 and D3 (67 atoms): 434 s on 16 vCPUs (AMD EPYC).", "run in the DFT code that needed more memory, 9 runs: 252 to 841 s each on 8 vCPUs (AMD EPYC).", "r²SCAN+rVV10 first steps from several poses in the DFT code, 2 runs (67 atoms): 438 to 1,413 s each on 16 vCPUs (AMD EPYC).", "r²SCAN+rVV10 relaxation, 2 runs (67 atoms): 462 to 1,199 s each on 16 vCPUs (AMD EPYC).", "r²SCAN+rVV10 single point (67 atoms): 860 s on 16 vCPUs (AMD EPYC).", "rev-vdW-DF2 relaxation (67 atoms): 770 s on 8 vCPUs (AMD EPYC).", "rev-vdW-DF2 single point (67 atoms): 240 s on 8 vCPUs (AMD EPYC).", "vdW-DF2 relaxation (67 atoms): 375 s on 16 vCPUs (AMD EPYC).", "vdW-DF2 single point (67 atoms): 262 s on 8 vCPUs (AMD EPYC)."]}